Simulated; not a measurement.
{"title": "the first reaction of I₂ near the Si–Si chain bond of (*Si)(*SiH)SiI₂, on Si(110), with one H on each top Si atom (after 1 HI)", "sort": "an etchant's first reaction at a bond", "process": "chemical etching, by neutral molecules or atoms in a vacuum, with no ions, light or solvent", "equation": "the surface + I₂(g) → I (on its neighbour I84) + I (on its neighbour Si56), with the surface's Si49–Si56 (the named bond) parted", "notation": "A star marks an atom that is bound to the rest of the solid, a dot a dangling bond, and (g) one molecule or atom in the gas.", "surface": "Si(110), with one H on each top Si atom. On the reacting Si atom, I took the place of H. The surface had already been through (*Si)(*SiH)₂SiI + HI(g) → (*Si)(*SiH)SiI₂ + *SiH₂. Each earlier step gave the lowest such product that a search found, whatever its barrier.", "molecules": ["I₂, iodine"], "method": {"slab": "The slab was cut from the bulk crystal, with 5 atomic layers and an H-capped back. The lowest layer and its H are held. For this record DFT relaxed all but the 24 held atoms of the slab's 86 (Si₆₀H₂₄I₂), in a periodic cell of 11.53 by 10.87 Å at 90° (1.25 nm²) that is 30 Å high. The cell's sides and the held atoms' places were set beforehand, with our DFT code, another plane-wave PAW code.", "dft": "Plane-wave PAW DFT in VASP 6.6.1, with a cutoff of 500 eV, a 2×2 mesh of k-points shifted from Γ by 0.5 and 0.5 of a step, Gaussian smearing of 0.01 eV and a dipole correction. Each gas is one molecule in a box, at the same cutoff. The PAW datasets are VASP's H_GW, I and Si, whose projectors are applied in real space on slabs. Structures were converged on r²SCAN+rVV10's own forces, to 0.03 eV/Å unless a doubt says otherwise, by our optimiser, in which a learned potential only chooses the next point. Each energy is then a single point from a fresh start, with its total moment held at a whole number. Where a closed shell on a slab had orbitals that polarise easily, or a narrow gap, a start with opposed moments was tried too, and a triplet if that won, if the gap was narrow or, in r²SCAN+rVV10, if one atom had filled and empty levels close together. A molecule with a small gap was tried at other total moments. Other methods began from r²SCAN+rVV10's moments, and on a slab kept an open shell's total. The lowest state is given, and that search can miss a lower one. The values in HSE06-D3(BJ), rev-vdW-DF2 and RPBE are such single points on r²SCAN+rVV10's structures, and not those methods' own minima or saddles. RPBE has no dispersion term, so can put a state that dispersion binds, as it does a large adsorbed molecule, far too high. Short launches in RPBE start each run, seed its spins, and print the charges of r²SCAN+rVV10's orbitals, which they then hold still. Their energies and forces, of which VASP can warn, aren't used. HSE06's exact exchange is on VASP's coarser grid (PRECFOCK = Fast), which by an estimate puts about 1% of such cases off by 0.02 to 0.05 eV, or over 10% of a small value.", "search": "Paths were searched with the potential PET-MAD (PET-MAD-S 1.6, learned from r²SCAN without spin), with D3(BJ) added. From 3 choices of reacting atoms it relaxed 112 poses with the bonds half made, tried to climb from 17 of them to saddles, and drove the bonds from 10 other starts, and found 3 paths, repeats included. The choices were of these sorts: end on; side on. 2 of the lowest paths were then tried in DFT. The record gives one that runs downhill from the gas if there is one, and otherwise the lowest, preferring those without side reactions. Each saddle has a negative curvature in DFT, and was followed down on both sides. A lower path, or another reaction altogether, may exist. Any barrier between the gas and the path's start wasn't searched for in DFT. Beside those counts, a second search from 40 new starts, with another learned potential, offered DFT one further path. Paths that begin after some other reaction were refused. That was so for 6 of the first search's tries, so another reaction may come first.", "clusters": "A value “on a cluster” is the slab's in HSE06-D3(BJ), plus the named method's less HSE06-D3(BJ)'s on H14I4Si6, which is cut from each structure around the reacting atoms, with H on its 10 cut bonds. A gas is its own cluster. Those runs are PySCF's, all-electron and scalar-relativistic (X2C), with density fitting and no counterpoise correction. The functionals are in x2c-TZVPPall with added diffuse functions, and the VV10 and rVV10 terms are evaluated on densities that were converged without them. Whatever the cluster leaves out, such as most of a molecule's binding by dispersion, stays the hybrid's. As a test of the cut, the change from r²SCAN+rVV10 to HSE06-D3(BJ) in the barrier differs by 0.07 eV between cluster and slab, or 6% of that value. In six steps of deposition, ωB97M-V's values on a cluster lay a mean 0.07 eV (6%) from its values on the whole slab in our DFT code, mostly binding more, and 0.19 eV (25%) for one adsorption.", "zero_point_terms": "They are harmonic, from the vibrations of 8 atoms at and around the reacting bonds, with all the others held. DFT's are from central differences of 0.03 Å, which soften the turning of an X–H, so that a free H₂'s or HF's reads up to about 200i cm⁻¹. "}, "known_errors": ["Where 17 saddles from the same search were set against experiments, mostly for small molecules on silicon and metals, r²SCAN+rVV10's energy from the gas was off by 0.38 eV on average (70% of their mean size), and too low in 16. Against seven measured activation energies of eliminations from silanes, halodisilanes and germanes in the gas, r²SCAN+rVV10 with zero-point terms was off by 0.18 eV on average (8%), and missed our mark on the changes between like reactions (0.28 eV off, or about 100% of their mean size). On those molecules ωB97M-V (7%) and CCSD(T) (5%) met our marks. The highest step of one atom's removal didn't predict the measured activation energies of eight whole etches of Si and SiO₂, and missed our mark. Three of those, all by halogens or their atoms, had a stage for which no path to a stable product was found, and the other five were off by 0.8 eV on average (about 80%). These checks, and any counts of repeated searches, are from calculations in our DFT code, another code. The quickest 26 of 28 steps that were searched afresh in both codes had the same sort of outcome, though in one a search found only a part of the path. Their r²SCAN+rVV10 barriers and other energies differed by a mean 0.018 eV (under 2%), and by at most 0.05 eV but for two reaction energies (0.13 and 0.28 eV), whose searches probably found different products. The other 2 weren't compared.", "In a random 44 steps with a whole barrier, a harder search from another seed moved that by a mean 0.04 eV (3%), and lowered no highest saddle by over 0.05 eV, but in two it found only a barrier 0.3 or 0.5 eV (5 or 48%) higher. Of eight with a partial or stray path, it lowered one by 1.05 eV (75% of those barriers' mean). Of 11 with no barrier, it gave a saddle in one. ", "Energies are electronic ones, extrapolated to no smearing, with no zero-point, thermal or entropy terms and no spin–orbit coupling. They hold for this slab and coverage, and the slab's size wasn't varied for this case.", "A surface that earlier steps prepared may not be in its lowest form. ", "Only this bond was searched, so the etchant may react more easily at another. ", "An earlier step can leave the site far uphill, by up to 4 eV on diamond and SiC and about 1 eV on H-ended (110) faces of Si and Ge. The next step can relieve that strain, which may then be half or more of its reaction energy."], "doubts": ["Some of these results are doubtful; see the notes after them."], "reacting_bonds": {"mechanism_searched": "A search for the cleavage of just this bond found no path from the whole etchant and surface. So this one asked only for one I–I bond's parting beside it, and the equation tells what followed.", "how_the_search_began": "end on", "bonds_to_break": ["I87–I88"], "pairs_that_the_search_drew_together": ["Si56–I87"]}, "outcome": "One saddle was found on the path.", "values": [{"quantity": "barrier", "definition": "The energy of the saddle less that of the adsorbed complex. The path itself starts 0.34 eV above the latter, and no barrier between those two was calculated.", "eV": {"r²SCAN+rVV10": 1.24, "HSE06-D3(BJ)": 1.23, "rev-vdW-DF2": 1.17, "RPBE": 1.43, "ωB97M-V on a cluster": 1.61}}, {"quantity": "saddle's energy from the gas", "definition": "The energy of the saddle less that of the reactants apart. It's negative where the saddle lies below the gas's level.", "eV": {"r²SCAN+rVV10": 0.62, "HSE06-D3(BJ)": 0.51, "rev-vdW-DF2": 0.48, "RPBE": 1.4, "ωB97M-V on a cluster": 1.11}}, {"quantity": "reverse barrier", "definition": "The energy of the saddle less that of the path's end.", "eV": {"r²SCAN+rVV10": 0.64, "HSE06-D3(BJ)": 0.65, "rev-vdW-DF2": 0.6, "RPBE": 0.58, "ωB97M-V on a cluster": null}}, {"quantity": "adsorption energy", "definition": "The energy of the adsorbed complex less that of the reactants apart. It's negative where the gas binds, before it reacts. Only places near the reacting sites were searched.", "eV": {"r²SCAN+rVV10": -0.62, "HSE06-D3(BJ)": -0.72, "rev-vdW-DF2": -0.69, "RPBE": -0.03, "ωB97M-V on a cluster": -0.51}}, {"quantity": "reaction energy", "definition": "The energy of the path's end less that of the reactants apart. It's negative where the step releases energy. The product is the minimum in which this path ends, and may not be the lowest.", "eV": {"r²SCAN+rVV10": -0.01, "HSE06-D3(BJ)": -0.13, "rev-vdW-DF2": -0.12, "RPBE": 0.82, "ωB97M-V on a cluster": null}}], "notes": ["ωB97M-V on a cluster gave no energy for the path's end. Its cluster would reach round the periodic cell."], "states": {"about": "All of these are r²SCAN+rVV10's, unless a key names another method. An atom's number is its place in the cell, and a bonded neighbour is any atom within about 1.3 times the sum of the covalent radii, which at a saddle can be a mere contact. Energies count from the surface before the step, with any arriving gas far away. An imaginary wavenumber is from DFT's curvature along a direction that the optimiser's model gave, so its size is roughly a lower limit. Stiff vibrations are the harmonic ones above 1300 cm⁻¹, of the atoms around the reacting bonds alone. A slab's gap and edges are those of the whole thin slab at its k-points, surface states and underside included, so they aren't the material's own. Those points omit Γ, so they can overstate even the slab's gap, and serve only to compare states. Where a molecule has no bound empty level, its LUMO is a state of its box. The dipole is the whole cell's, and is positive where its positive end is on top. Bader's charges are left out where their basins were doubtful, and on a slab with covalent bonds between like atoms, where their signs can mislead. Hirshfeld's are on another scale, and are usually several times smaller. ", "in_order": [{"state": "the surface before the step", "is": "a minimum", "stiff_vibrations_per_cm": [2166, 2223], "bonded_neighbours_Å": {"Si56": "H79 1.49, Si53 2.35, Si49 2.37, Si38 2.39"}, "hirshfeld_charges_e": {"Si56": 0.07}, "gap_eV": {"r²SCAN+rVV10": 1.76, "HSE06-D3(BJ)": 2.22}, "band_edges_from_the_vacuum_eV": {"r²SCAN+rVV10": {"highest_filled": -5.56, "lowest_empty": -3.8}, "HSE06-D3(BJ)": {"highest_filled": -5.85, "lowest_empty": -3.63}}, "dipole_e_Å": -0.22}, {"state": "the arriving gas", "is": "a molecule of I₂", "lengths_Å": {"I87–I88": 2.67}, "bonded_neighbours_Å": {"I87": "I88 2.67", "I88": "I87 2.67"}, "hirshfeld_charges_e": {"I87": 0.0, "I88": 0.0}, "homo_lumo_gap_eV": {"r²SCAN+rVV10": 2.16, "HSE06-D3(BJ)": 2.98}}, {"state": "the adsorbed complex", "is": "a minimum off the path, the lowest that was found with the gas whole, which may lie at another site", "energy_eV": -0.62, "lengths_Å": {"I87–I88": 2.76, "I88–I84": 3.23, "I88–H78": 3.05}, "stiff_vibrations_per_cm": [2166, 2206], "bonded_neighbours_Å": {"H78": "Si55 1.47", "I84": "Si49 2.74, I88 3.23", "I87": "I88 2.76", "I88": "I87 2.76, I84 3.23"}, "hirshfeld_charges_e": {"H78": -0.1, "I84": 0.02, "I87": -0.08, "I88": 0.01}, "gap_eV": {"r²SCAN+rVV10": 1.68, "HSE06-D3(BJ)": 2.13}, "dipole_e_Å": -0.52, "other_bonds_since_the_reactants": "I84–I88 formed"}, {"state": "the path's start", "is": "a minimum", "energy_eV": -0.28, "lengths_Å": {"I87–I88": 2.69, "Si56–I87": 3.88}}, {"state": "the saddle", "is": "a saddle", "energy_eV": 0.62, "lengths_Å": {"I87–I88": 3.0, "Si56–I87": 2.67}, "imaginary_wavenumber_per_cm": 357, "stiff_vibrations_per_cm": [1739, 2243], "bonded_neighbours_Å": {"Si56": "H79 1.56, Si53 2.35, Si38 2.40, Si49 2.56, I87 2.67", "I87": "Si56 2.67, I88 3.00", "I88": "I87 3.00"}, "hirshfeld_charges_e": {"Si56": 0.07, "I87": 0.08, "I88": -0.25}, "gap_eV": {"r²SCAN+rVV10": 1.38, "HSE06-D3(BJ)": 1.71}, "dipole_e_Å": -0.78, "other_bonds_since_the_reactants": "Si49–H79 formed"}, {"state": "the path's end", "is": "a minimum", "energy_eV": -0.01, "lengths_Å": {"I87–I88": 5.75, "Si56–I87": 2.45}, "stiff_vibrations_per_cm": [1955, 2161], "bonded_neighbours_Å": {"Si56": "H79 1.52, Si53 2.32, Si38 2.34, I87 2.45", "I87": "Si56 2.45", "I88": "I84 3.04"}, "hirshfeld_charges_e": {"Si56": 0.11, "I87": 0.06, "I88": -0.24}, "gap_eV": {"r²SCAN+rVV10": 1.23, "HSE06-D3(BJ)": 1.59}, "dipole_e_Å": -0.8, "other_bonds_since_the_reactants": "I84–I88 formed, and Si49–Si56 parted"}]}, "structures": {"about": "Positions in Å of the reacting groups and the atoms that hold them, with the vacuum along +z. The minima and saddles are r²SCAN+rVV10's. The slab is periodic in its plane, so two bonded atoms may be printed a cell apart.", "the path's start": "Si38 3.88 6.74 13.00; Si49 5.27 3.71 15.54; Si53 1.75 4.14 14.79; Si56 3.72 5.41 14.98; H79 3.61 6.36 16.14; I84 3.75 2.72 17.38; I87 3.05 6.91 18.49; I88 2.43 8.14 20.81", "the saddle": "Si38 3.88 6.76 13.02; Si49 5.21 3.52 15.54; Si53 1.75 4.08 14.82; Si56 3.63 5.47 15.02; H79 4.80 5.27 16.05; I84 3.70 2.69 17.42; I87 3.53 7.06 17.16; I88 2.97 9.49 18.83", "the path's end": "Si38 3.76 6.85 12.92; Si49 5.96 3.41 15.73; Si53 1.70 4.11 14.83; Si56 3.55 5.51 14.82; H79 4.77 4.61 14.73; I84 4.01 2.92 17.28; I87 3.79 6.73 16.94; I88 1.58 12.57 18.63"}, "notes_on_the_results": {"doubts": ["By the path's end, Si49–Si56 parted too. The search didn't ask for that, and the energies include it.", "Another proposed path, which might be lower, came to nothing in DFT. The etchant had already reacted where the path began.", "One of the potential's lowest adsorbed complexes reacted as DFT relaxed it, by this step or another, so there may be a way with no barrier."]}, "run_times": ["search for the lowest product with the learned potential PET-MAD and D3(BJ), 2 runs (86 to 88 atoms): 200 to 281 s each on 16 vCPUs (AMD EPYC, Intel Xeon).", "relaxations with the learned potential PET-MAD and D3(BJ) (86 atoms): 170 s on 8 vCPUs (AMD EPYC).", "search for the step's paths with the learned potential PET-MAD and D3(BJ), 2 runs (88 atoms): 2,467 to 4,096 s each on 16 vCPUs (AMD EPYC).", "starts for a second search with the learned potential PET-MAD and D3(BJ), 2 runs (88 atoms): 228 to 379 s each on 8 vCPUs (AMD EPYC).", "searches for saddles and their ends with a learned potential, and not DFT, 2 runs (88 atoms): 16 to 269 s each on one shared H100.", "single points on a second search's paths with the learned potential PET-MAD and D3(BJ) (88 atoms): 28 s on 4 vCPUs (AMD EPYC).", "single points of a molecule or a capped cluster in HSE06-D3(BJ), ωB97M-V, r²SCAN+rVV10, in a triple-zeta basis, in PySCF, 2 runs (2 to 22 atoms): 21 to 268 s each on 8 vCPUs (AMD EPYC).", "single points of a molecule or a capped cluster in HSE06-D3(BJ), ωB97M-V, r²SCAN+rVV10, in a triple-zeta basis, in PySCF, 2 runs (24 atoms): 395 to 500 s each on 16 vCPUs (Intel Xeon).", "search for open lines to the bond with the learned potential PET-MAD and D3(BJ) (88 atoms): 819 s on 16 vCPUs (AMD EPYC).", "search for an intact product with the learned potential PET-MAD and D3(BJ) (88 atoms): 691 s on 16 vCPUs (AMD EPYC)."]}